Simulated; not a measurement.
{"formula": "CrFeP2", "space_group": "Pmc2_1", "property": "relaxed structure and formation energy", "method": {"name": "r²SCAN", "program": "dft", "known_error": "On magnetic metals in our tests, it missed measured formation enthalpies by 0.08 eV per atom and volumes by 2% on average. Its competing phases and elements may have used any of our builds. Put on one zero, their energies agreed within 0.13 meV per atom in nine of ten, but about one magnetic run in fifty ended in another state."}, "notes": ["A learned potential took the relaxation's first steps, and DFT finished it. No distortion of lower symmetry was looked for, except any that an order of spins or orbitals brings, so the crystal may be unstable against one.", "The hull is built from a list of measured and predicted phases of these elements, in the same method. Most of those were relaxed by a learned potential and then loosely by DFT, which in a few left the potential's cell as it was.", "In our tests the cohesive energies of 22 transition metals missed by 0.4 eV per atom on average, and a compound carries its elements' errors in proportion.", "The states at the Fermi level are averaged over about 0.1 eV.", "A label such as P1 counts that element's sites, in the structure's order.", "Our list of phases has no other structure of this formula, so none was compared.", "The relaxed crystal is itself among the listed phases, one from the Materials Project.", "r²SCAN puts the magnetic metals Cr, Fe and Co too low in energy beside many of their compounds, so one that has been made can seem unstable, most of all where that element is among its competing phases. In our tests, the formation energies of CoSb, Co₂P, Zr₂Co, HfCo₂, FeGe, FeSi and Cr₃Si lay about 0.1 to 0.2 eV per atom above measured ones, but those of Pt's alloys with Cr or Fe (CrPt₃, FePt, FePt₃ and Fe₃Pt) lay about as far below.", "r²SCAN can give a metal moments that are too large, or that the real one lacks, and can choose the wrong order."], "structure": {"cell": {"a": 3.062, "b": 5.92, "c": 5.298}, "sites": [["Cr", "2a", 0, 0.0483, 0], ["Fe", "2b", 0.5, 0.4465, 0.0116], ["P", "2a", 0, 0.3234, 0.3158], ["P", "2b", 0.5, 0.1921, 0.6941]], "relaxed_in": "r²SCAN", "before_relaxation": {"source": "a calculated one from the Materials Project", "space_group": "Pmc2_1", "cell": {"a": 3.068, "b": 5.897, "c": 5.273}, "sites": [["Cr", "2a", 0, 0.0507, 0], ["Fe", "2b", 0.5, 0.4453, 0.0112], ["P", "2a", 0, 0.323, 0.3164], ["P", "2b", 0.5, 0.1904, 0.6938]]}}, "values": {"formation_energy_eV_per_atom": -0.471, "energy_above_hull_meV_per_atom": 40, "cohesive_energy_eV_per_atom": 4.2, "band_gap_eV": 0.0, "states_at_fermi_level_per_eV_per_atom": 0.14, "unenhanced_sommerfeld_coefficient_mJ_per_K2_per_mol_of_atoms": 0.33, "density_g_per_cm3": 5.87, "volume_Å3_per_atom": 12.01, "magnetic_order": "antiferromagnetic", "kind_of_order_is_decided_in_this_method": true, "net_moment_μB_per_formula_unit": 0.0, "dimensions_of_bonding": 3, "is_polar": true, "nearest_neighbours_Å": {"Fe–P": 2.26, "Cr–P": 2.33}, "neighbours": {"Cr": "6 P at 2.33 to 2.41 Å, 4 Cr (2 at 2.71 and 2 at 3.06 Å) and 2 Fe at 2.81 Å [CrP₆ octahedron, angles 68 to 104°]", "Fe": "6 P at 2.26 to 2.35 Å, 2 Fe at 2.72 Å and 2 Cr at 2.81 Å [FeP₆ octahedron, angles 69 to 108°]", "P1": "4 Fe (2 at 2.30 and 2 at 2.34 Å), 2 Cr at 2.34 and 2.41 Å and 2 P at 2.64 Å", "P2": "2 Fe at 2.26 and 2.35 Å, 4 Cr (2 at 2.33 and 2 at 2.39 Å) and 2 P at 2.64 Å"}, "lowest_mixture_of_other_formulas": [{"formula": "CrP", "space_group": "Pnma", "share_of_atoms": 0.5, "formation_energy_eV_per_atom": -0.571, "structure_is_from": "the Materials Project"}, {"formula": "FeP", "space_group": "Pnma", "share_of_atoms": 0.5, "formation_energy_eV_per_atom": -0.45, "structure_is_from": "the Materials Project"}], "energy_above_that_mixture_meV_per_atom": 40}, "notes_on_the_results": {"notes": ["Through its 6 P, Cr shares faces with 2 Cr, edges with 2 Cr and 4 Fe, and corners with 4 Cr (Cr–P–Cr 120°) and 8 Fe. Through its 6 P, Fe shares faces with 2 Fe, edges with 4 Cr and 2 Fe, and corners with 8 Cr and 4 Fe (Fe–P–Fe 124°).", "The formation energy is relative to antiferromagnetic bcc Cr, ferromagnetic bcc Fe and black P (measured enthalpies usually start from red P or else from white P, which lies higher).", "It has no gap, as the valence and conduction bands overlap, by at least 0.42 eV."]}, "run_times": {"relaxation_and_ground_state": ["r²SCAN single point, 11 runs (8 atoms): from 8 s (90 k-points, spin-polarised) to 26 s (384 k-points, spin-polarised, light settings) on 4 vCPUs (AMD EPYC), summing to 3.4 min.", "r²SCAN single point, 25 runs (spin-polarised): from 9 s (8 atoms, 420 k-points, light settings) to 59 s (16 atoms, 240 k-points, light settings) on 16 vCPUs, summing to 7.2 min.", "r²SCAN relaxation, 6 runs (spin-polarised): from 10 s (8 atoms, 400 k-points, 7 steps) to 29 s (16 atoms, 216 k-points, 7 steps) on 16 vCPUs (AMD EPYC), summing to 1.9 min.", "r²SCAN single point with band energies, 3 runs (16 atoms, 462 k-points, spin-polarised): from 28 s (bands at 24 k-points) to 84 s (bands at 657 k-points) on 16 vCPUs (AMD EPYC), summing to 2.8 min.", "Together these used 3.4 vCPU-hours."]}}